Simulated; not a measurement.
{"formula": "CaTiO3", "space_group": "Pnma", "property": "point defect", "of": {"defect": "Ca on Ti's site"}, "method": {"name": "r²SCAN supercell at one k-point, searched from several starting structures in PBEsol, corrected for its size, and set against HSE06's band edges", "program": "VASP 6.6.1, with our DFT code for the band edges and the permittivity, and pydefect 0.10.1 for the correction", "known_error": "This sort of defect wasn't checked systematically, but donors' levels deeper than 0.1 eV were 0.4 eV from measured ones on average, and anion vacancies' 0.6 eV, and localised holes were up to 0.8 eV too deep; formation energies were 0.5 eV off for Schottky and Frenkel pairs, nearly all in halides, and a like calculation of neutral oxygen vacancies was 0.8 eV off."}, "notes": ["Charges from +2 to −2 were calculated, in a supercell of 80 atoms whose images lie 10.7 Å apart. There, at one mean-value k-point, away from Γ, VASP relaxed 13 defect structures with PBEsol, and then, with r²SCAN, the best at each charge that the defect held. A relaxation stops, often at its first step in the second functional, once it is predicted to gain under 4 meV more in the first or 8 meV in the second, and that gain is counted. One that runs out of steps may have up to 50 meV left. The size correction (after Kumagai and Oba) uses a static permittivity taken as over 200. In our DFT code's perturbation theory with r²SCAN a polar vibration is imaginary, at 34i cm⁻¹, so the crystal has no static permittivity of its own, and that vibration is taken as real and very soft.", "This Ca has no valence electron left to give once the defect's charge is −2, so at 0 the further holes are on the host's atoms, some of which may have formed a new bond. Only the nearest neighbours are listed, so longer bonds may be left out. In such a compound of Ti, HSE06's gap may be too wide as well as too narrow, and the levels' depths err with it. The edges' error also passes into the formation energies of charged states, and of those with a shallow or localised carrier.", "The remaining notes are on the crystal's structure and ground state.", "The gap in r²SCAN is typically 20 to 30% too narrow, by our tests."], "caution": "Some of these results are doubtful; see the notes after them.", "structure": {"cell": {"a": 5.451, "b": 7.624, "c": 5.362}, "sites": [["Ca", "4c", 0.042, 0.25, 0.4913], ["Ti", "4a", 0, 0, 0], ["O", "4c", 0.481, 0.25, 0.5768], ["O", "8d", 0.21, 0.5403, 0.7094]], "relaxed_in": "r²SCAN", "starting_structure": "a measured one from the Crystallography Open Database"}, "values": {"host_band_gap_eV": 3.92, "stable_charges": [0, -1, -2], "further_charges_may_be_stable": true, "transition_levels": [{"charges": "0/-1", "above_valence_band_eV": null, "below_conduction_band_eV": null}, {"charges": "-1/-2", "above_valence_band_eV": 0.9, "below_conduction_band_eV": 3.03, "kind": "hole localised at the defect"}], "formation_energy_with_fermi_level_at_valence_band_top_eV": {"0": 4.73, "-1": 4.97, "-2": 5.87}, "formation_energy_with_fermi_level_in_mid_gap_eV": 1.94, "growth_for_these_energies": {"favours_the_defect": "most", "chemical_potentials_from_elements_at_0_K_eV": {"Ca": -5.37, "Ti": -8.57}, "in_equilibrium_with": ["O₂ gas at 1000 K and 1 bar", "solid Ca₂TiO₄ (structure by analogy)"]}, "opposite_growth": {"chemical_potentials_from_elements_at_0_K_eV": {"Ca": -2.42, "Ti": -1.0}, "in_equilibrium_with": ["solid Ti₂O₃ from the Materials Project"], "adds_to_formation_energy_eV": 4.61}, "unpaired_electrons": {"0": 0, "-1": 1, "-2": 0}, "capture_of_a_carrier": {"charge_before": -1, "captures": "electron", "zero_phonon_line_eV": 3.03, "relaxation_energy_eV": 1.3, "mean_phonon_energy_meV": 63, "huang_rhys_factor": 20.6, "classical_barrier_to_nonradiative_capture_eV": 0.58, "emission_peak_if_radiative_eV": 1.73, "emission_width_at_300_K_eV": 0.73}}, "ground_state": {"method": "r²SCAN", "program": "our DFT code", "energy_above_hull_meV_per_atom": 0, "magnetic_order": "none"}, "notes_on_the_results": {"notes": ["By its imaginary polar vibration the perfect crystal would distort at 0 K, and these numbers are for the undistorted form.", "Aligned by the mean electrostatic potential, HSE06's valence-band top lies 0.67 eV below r²SCAN's, and its conduction-band bottom 0.44 eV above r²SCAN's, whose gap is 2.81 eV with the supercell's settings. Unless it is said below, a deep level stays put while those edges move, so its depth changes by that edge's shift.", "The level (0/−1) isn't settled, since if the localised hole comes out too deep, it comes out too near the valence band. The crossing (0/−2) doesn't depend on that, and lies 0.57 eV above the valence-band top. At the level (−1/−2) the hole is localised on a pair of O that were 2.61 Å apart. Its energy is taken from the orbital that it empties, in the distorted cell with that orbital filled, since r²SCAN would spread it out, and moves with the valence-band top from r²SCAN to HSE06.", "At a charge of −2, it has 6 O at 2.18 Å, where Ti had 6 O at 1.96 Å. At a charge of 0, it has 6 O at 2.11 to 2.20 Å, where Ti had 6 O at 1.96 Å, and one O atom has moved 1.1 Å off its site. At a charge of −1 the defect has the localised hole. It is shared by two O, which close from 2.61 to 2.28 Å and hold 41% of its orbital each.", "At a charge of −1 the defect can capture an electron from the conduction-band bottom, which frees 3.03 eV. The atoms then move, by 2.5 amu^½ Å in mass-weighted distance, and give 1.30 eV to phonons, so the emission peaks at 1.73 eV. Of that relaxation, 0.32 eV is the correction for the cell's size, mostly for the ions' polarisation beyond it. The motion and its forces are only those within the cell. By the forces that set off that motion, the phonons' mean energy is 63 meV, and so the Huang–Rhys factor is 21. That makes the band 0.67 eV wide at half its height in the cold, and 0.73 eV at 300 K. The two states' parabolas cross 0.58 eV up, which is the classical barrier to capture without light. Any error in HSE06's gap passes into these energies. Stiff modes rule the phonons' mean energy, so the Huang–Rhys factor is a lower bound. In our tests in GaN, this method's emission peaks were 0.15 to 0.9 eV too low.", "At a charge of +1, r²SCAN's own state would be stable. It is left out, since this method can't put a further hole's energy on the same footing as the trapped first one's, so the defect may well turn positive.", "These further numbers aren't settled. A state at a charge of +1 isn't counted, since this method can't put a further, loosely held hole on the same footing as the trapped first one. If it is counted, then by r²SCAN's own states, at +1, 0 and −2, without the trapped one, (+1/−2) lies 0.74 eV above the valence-band top.", "By this method a hole also traps itself in the perfect crystal, by 0.49 eV, so no more than the rest of its depth binds it to the defect.", "These numbers aren't settled, and are only for information. Counted from the valence-band top, the runs put the level (0/−1) at 0.24 eV.", "O₂ is taken as no richer than at 1000 K and 1 bar, and all else is at 0 K. With the Fermi level less than 0.99 eV below the conduction-band bottom its energy is below zero, so it would form until it had pushed the Fermi level back."]}, "run_times": {"this_property": ["Our DFT code, r²SCAN single point (20 atoms, 36 k-points): 8 s on 4 vCPUs (AMD EPYC).", "Our DFT code, HSE06 single point with band energies (20 atoms, 54 k-points, bands at 3 k-points): 67 s on 16 vCPUs (AMD EPYC).", "Our DFT code, r²SCAN single point with band energies (20 atoms, 96 k-points, bands at 4 k-points): 17 s on 4 vCPUs (AMD EPYC).", "Our DFT code, r²SCAN DFPT Γ-point phonons, permittivity and Born charges with their ground state (20 atoms, 72 k-points, further k-points of its own for the field's response): 75 s on 16 vCPUs (AMD EPYC).", "Our DFT code, r²SCAN DFPT Γ-point phonons with their ground state (20 atoms, 280 k-points): 2.1 min on 16 vCPUs (AMD EPYC).", "pydefect, finite-size charge corrections, 18 runs: 2 to 3 s each on 4 vCPUs, summing to 40 s.", "Its runs, timed or not, include those on the perfect crystal, and any on an element, but not those behind its hull of competing phases."]}}